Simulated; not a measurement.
{"formula": "Ag4OF2", "space_group": "C2/m", "property": "surface energy and work function", "of": {"face": "(1 0 0)", "termination": "half a plane of F, with 2 Ag at 1.67 Å beneath it as cut"}, "method": {"name": "r²SCAN on a slab", "program": "dft", "known_error": "In our r²SCAN tests on four faces of Fe and Ni, work functions were 0.25 to 1.0 eV too low, and Fe's mean surface energy matched measurement; other magnets' are untested."}, "notes": ["The slab was started in the crystal's magnetic order, and no other was tried at the face.", "The surface stress is rough: in our test on one face of a metal, it went from 0.8 to 1.9 N/m with the mesh and the thickness.", "The cut leaves half of one plane on each side, and a face that ends in a whole plane can have very different values.", "The cut breaks 35.2 Ag–F (2.55 to 2.59 Å) bonds per nm², for the two new faces together.", "The slab is bare and stoichiometric. A learned potential (PET-OMat) chose its cut and starting positions, from which r²SCAN relaxed it, with its middle held. A reconstruction may have been missed, and no other thickness was tried.", "The remaining notes are on the crystal's structure and ground state.", "Without a U, r²SCAN can turn an insulating oxide or halide with moments into a metal."], "caution": "Some of these results are doubtful; see the notes after them.", "structure": {"cell": {"a": 12.946, "b": 3.073, "c": 5.554, "beta": 115.11}, "sites": [["Ag", "4i", 0.1025, 0, 0.444], ["Ag", "4i", 0.3923, 0, 0.1025], ["O", "2a", 0, 0, 0], ["F", "4i", 0.2525, 0, 0.2594]], "relaxed_in": "r²SCAN", "starting_structure": "a calculated one from the Alexandria database", "slab": {"atoms": 28, "thickness_A": 11.7, "surface_cell": {"a": 3.07, "b": 11.11, "gamma": 90.0}}}, "values": {"surface_energy_J_per_m2": 0.58, "work_function_eV": 7.04, "tensile_surface_stress_averaged_over_directions_N_per_m": -0.4, "outer_atoms_move_out_from_slab_middle_A": {"F": -0.22}}, "ground_state": {"method": "r²SCAN", "program": "dft", "energy_above_hull_meV_per_atom": 52, "magnetic_order": "antiferromagnetic"}, "notes_on_the_results": {"notes": ["Relaxed in a learned potential, the crystal itself gains a little by distorting, which may have lowered this surface energy by up to 0.03 J/m².", "Another cut of this face gives 0.51 J/m².", "The remaining notes are on the crystal's structure and ground state.", "DFT often gives a metal weak moments that the real one lacks, so this one's may not be real."]}, "run_times": {"this_property": ["The learned potential PET-OMat, first guess at the structure, which DFT may not use (14 atoms): 8 s on 4 vCPUs (AMD EPYC).", "The learned potential PET-OMat, screening and relaxations of candidate slabs, 4 runs: from 2.8 min (at most 96 atoms, 1 face) to 9.8 min (at most 96 atoms, 14 faces) on 16 vCPUs (AMD EPYC), summing to 20 min.", "r²SCAN relaxation in a fixed cell, 6 runs (spin-polarised, cell with vacuum): from 34 s (28 atoms, 48 k-points, 4 steps) to 11 min (70 atoms, 20 k-points, 10 steps) on 16 vCPUs, summing to 30 min.", "r²SCAN single point, 7 runs (spin-polarised): from 59 s (14 atoms, 945 k-points) to 5.5 min (70 atoms, 35 k-points, cell with vacuum) on 16 vCPUs, summing to 18 min.", "Together these used 18 vCPU-hours.", "These runs were for 4 cuts of its faces together."]}}